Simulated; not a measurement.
{"formula": "BaV8O16", "space_group": "P-1", "property": "surface energy and work function", "of": {"face": "(0 1 1)", "terminations": ["Ba, with 2 O at 0.42 Å beneath it as cut", "2 O, with 2 V at 1.02 Å beneath it as cut"]}, "method": {"name": "r²SCAN on a slab", "program": "dft", "known_error": "In our r²SCAN tests on four faces of Fe and Ni, work functions were 0.25 to 1.0 eV too low, and Fe's mean surface energy matched measurement; other magnets' are untested."}, "notes": ["The slab was started in the crystal's magnetic order, and no other was tried at the face.", "The surface stress is rough: in our test on one face of a metal, it went from 0.8 to 1.9 N/m with the mesh and the thickness.", "The moments are sizes, for each element's outermost atoms, however deep those lie. Each is within a sphere whose radius is about 0.4 of its atom's shortest bond, so a change in that bond at the face changes the value by that alone.", "The cut breaks 7.0 Ba–O (2.88 to 2.90 Å) and 7.0 V–O (1.85 to 1.87 Å) bonds per nm², for the two new faces together.", "The slab's two sides differ, so its energy and stress are their means, and any pair of numbers is in the order of the terminations.", "The slab's atoms weren't shaken in DFT, so any distortion that orders the orbitals at the face may have been missed. In our tests with a U on six faces whose ions have a choice of orbitals, shaking lowered two surface energies, by 12 and 23%.", "The slab is bare and stoichiometric. A learned potential (PET-OMat) chose its cut and starting positions, from which r²SCAN relaxed it, with its middle held. A reconstruction may have been missed, and no other thickness was tried.", "The remaining notes are on the crystal's structure and ground state.", "Without a U, r²SCAN can turn an insulating oxide or halide with moments into a metal.", "r²SCAN can give a metal moments that are too large, or that the real one lacks, and can choose the wrong order."], "caution": "Some of these results are doubtful; see the notes after them.", "structure": {"cell": {"a": 5.67, "b": 7.239, "c": 7.242, "alpha": 87.83, "beta": 78.7, "gamma": 78.7}, "sites": [["Ba", "1a", 0, 0, 0], ["V", "2i", 0.0715, 0.524, 0.187], ["V", "2i", 0.1665, 0.8137, 0.5238], ["V", "2i", 0.3389, 0.1831, 0.4652], ["V", "2i", 0.4286, 0.4657, 0.8177], ["O", "2i", 0.0221, 0.2952, 0.6223], ["O", "2i", 0.1485, 0.0434, 0.352], ["O", "2i", 0.1691, 0.6233, 0.7054], ["O", "2i", 0.1698, 0.352, 0.9573], ["O", "2i", 0.3246, 0.6458, 0.0436], ["O", "2i", 0.3324, 0.3797, 0.2954], ["O", "2i", 0.3464, 0.9575, 0.6457], ["O", "2i", 0.4808, 0.7044, 0.3793]], "relaxed_in": "r²SCAN", "starting_structure": "a calculated one from the Alexandria database", "slab": {"atoms": 75, "thickness_A": 15.1, "surface_cell": {"a": 5.67, "b": 10.04, "gamma": 90.0}}}, "values": {"mean_surface_energy_J_per_m2": 0.88, "work_function_eV": [2.94, 5.73], "mean_tensile_surface_stress_averaged_over_directions_N_per_m": -0.8, "outer_atoms_move_out_from_slab_middle_A": [{"Ba": -0.54}, {"O": 0.03}], "moment_within_spheres_of_topmost_atoms_μB": [{"V": 1.06}, {"V": 0.88}], "their_moment_within_spheres_in_the_crystal_μB": [{"V": 1.0}, {"V": 1.0}]}, "ground_state": {"method": "r²SCAN", "program": "dft", "energy_above_hull_meV_per_atom": 0, "magnetic_order": "ferromagnetic"}, "notes_on_the_results": {"notes": ["In r²SCAN+U (U = 1 eV on V) the crystal has a gap of 0.23 eV. Here it's relaxed and cut without the U, which our slabs keep only for closed shells, or for magnets with a clear gap. The slab's d or f electrons may still have settled in other orbitals than the crystal's, which isn't checked directly."]}, "run_times": {"this_property": ["The learned potential PET-OMat, first guess at the structure, which DFT may not use (25 atoms): 15 s on 4 vCPUs (AMD EPYC).", "The learned potential PET-OMat, screening and relaxations of candidate slabs, 4 runs: from 2.3 min (at most 96 atoms, 1 face) to 6.2 min (at most 96 atoms, 12 faces) on 16 vCPUs (AMD EPYC), summing to 14 min.", "r²SCAN relaxation in a fixed cell, 5 runs (spin-polarised, cell with vacuum): from 5.2 min (50 atoms, 35 k-points, 9 steps) to 14 min (75 atoms, 28 k-points, 14 steps) on 16 vCPUs, summing to 45 min.", "r²SCAN single point, 8 runs (spin-polarised): from 3.0 min (25 atoms, 800 k-points) to 8.0 min (75 atoms, 60 k-points, cell with vacuum) on 16 vCPUs (AMD EPYC), summing to 40 min.", "Together these used 26 vCPU-hours.", "These runs were for 5 cuts of its faces together."]}}